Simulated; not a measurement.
{"formula": "Ag2BeGeS4", "space_group": "I-4", "property": "refractive index and optical absorption", "method": {"name": "r²SCAN by independent particles, moved to HSE06's gap, without excitons, local fields, phonons or spin–orbit coupling", "program": "dft", "known_error": "In our tests on 54 crystals with direct gaps over 1.2 eV, it missed the refractive index measured below the gap by 3% on average, while Abbe numbers were about a quarter too high, and absorption near the edge was often only half the measured."}, "notes": ["The onsets share the error of HSE06's gap. In our tests on 80 compounds of Cu or Ag, HSE06 missed the measured gap by 0.35 eV on average, and was usually too narrow.", "The remaining notes are on the crystal's structure and ground state.", "r²SCAN puts Cu's and Ag's filled d levels too high, so such a compound's gap is typically 0.6 to 1.1 eV too narrow, and can close."], "structure": {"cell": {"a": 5.668, "c": 9.839}, "sites": [["Ag", "2a", 0, 0, 0], ["Ag", "2c", 0, 0.5, 0.25], ["Be", "2b", 0, 0, 0.5], ["Ge", "2d", 0, 0.5, 0.75], ["S", "8g", 0.1941, 0.2425, 0.6193]], "relaxed_in": "r²SCAN", "starting_structure": "a calculated one, made by putting other elements into a structure from the Materials Project or the Crystallography Open Database and relaxing it with the learned potential PET-OMat"}, "values": {"refractive_index_at_long_wavelengths": 2.48, "electronic_permittivity": 6.15, "refractive_index_at_589_nm": 2.64, "refractive_index_at_589_nm_by_polarisation": {"across c": 2.66, "along c": 2.6}, "birefringence_at_long_wavelengths": 0.062, "birefringence_at_589_nm": 0.059, "abbe_number": null, "onset_of_direct_absorption_at_1_per_μm_eV": 2.8, "onset_above_band_gap_eV": 0.14, "onset_of_direct_absorption_at_10_per_μm_eV": 3.34, "direct_absorption_at_589_nm_per_μm": 0, "efficiency_of_an_ideal_solar_cell_0.5_μm_thick_by_direct_absorption_percent": 7.3}, "ground_state": {"method": "r²SCAN", "program": "dft", "energy_above_hull_meV_per_atom": 0, "magnetic_order": "none"}, "notes_on_the_results": {"notes": ["Every transition is moved up by 0.70 eV, which makes the least direct gap 2.66 eV, as in HSE06. That is also its band gap.", "The transition across r²SCAN's least direct gap, at Γ, is allowed: its Kane energy 2|p|²/m is 1.9 eV, as a mean over polarisations (0.00 across c and 5.8 along c).", "Some polarisation reaches 1 per μm at 2.68 eV, and at 2.97 eV all of them do, a spread of 0.29 eV. By axis, it is first reached at 2.97 eV across c and 2.68 eV along c.", "Up to 10 eV, the mean ε₂, smoothed, has peaks of 5.6 at 3.5 eV, 8.0 at 5.8 eV and 8.8 at 8.3 eV.", "The mean index rises by 0.1614 from 656 to 486 nm, for an Abbe number of 10.2, which doesn't count, since the crystal absorbs at or near those wavelengths.", "Sunlight (AM1.5G) offers 4.4 mA/cm² above the band gap of 2.66 eV, of which a film 500 nm thick on a mirror, with no reflection at its front, absorbs 3.4. With only the radiative loss of a perfect absorber with that gap, a film's efficiency would be 7.3%."]}, "run_times": {"this_property": ["HSE06 single point with band energies (8 atoms, 4×4×4 k-mesh, bands at 2 k-points): 36 s on 16 vCPUs (AMD EPYC).", "r²SCAN single point with independent-particle optics, 2 runs (8 atoms, 5×5×5 k-mesh): 15 s (1 k-point for the optics, 14 empty bands) and 2.5 min (32 empty bands) on 4 vCPUs (AMD EPYC).", "Together these used 21 vCPU-minutes."]}}